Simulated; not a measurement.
{"formula": "Cs2CrBr2Cl2", "space_group": "Cmce", "property": "magnetic ground state among collinear orders", "method": {"name": "r²SCAN+U+rVV10 (U = 1 eV on Cr)", "program": "dft", "known_error": "On oxides and halides with a U in our tests, it told rightly whether a magnet has a net moment or is an antiferromagnet in 158 of 184, missed measured ordered moments by 0.3 μB on average, and gave an order to 10 of 11 that really have none. Its competing phases and elements may have used any of our builds. Put on one zero, their energies agreed within 0.13 meV per atom in nine of ten, but about one magnetic run in fifty ended in another state."}, "notes": ["The moments are spins alone, and a site's is that within a sphere whose radius is about 0.4 of its atom's shortest bond.", "In our tests on five chlorides and bromides, the gap in r²SCAN with a U was up to 1.5 eV too narrow."], "caution": "Some of these results are doubtful; see the notes after them.", "structure": {"cell": {"a": 17.071, "b": 7.387, "c": 7.387}, "sites": [["Cs", "8d", 0.3631, 0, 0], ["Cr", "4a", 0, 0, 0], ["Br", "8d", 0.1519, 0, 0], ["Cl", "8f", 0, 0.2294, 0.2294]], "relaxed_in": "r²SCAN+U+rVV10 (U = 1 eV on Cr)", "starting_structure": "a calculated one, made by putting other elements into a structure from the Materials Project or the Crystallography Open Database and relaxing it with the learned potential PET-OMat"}, "values": {"magnetic_order": "ferromagnetic", "kind_of_order_is_decided_in_this_method": false, "net_moment_μB_per_formula_unit": 4.0, "magnetisation_T": 0.2, "site_moments_μB": {"Cr": 3.48}, "list_of_orders": [{"order": "parallel spins", "energy_meV_per_magnetic_atom": 0}, {"order": "spins opposed in none of the Cr–Cr pairs at 5.22 Å and all at 9.30 Å", "energy_meV_per_magnetic_atom": 0.1}, {"order": "spins opposed in 1/4 of the Cr–Cr pairs at 5.22 Å and 1/4 at 9.30 Å", "energy_meV_per_magnetic_atom": 15.6}, {"order": "spins opposed in half of the Cr–Cr pairs at 5.22 Å and none at 9.30 Å", "energy_meV_per_magnetic_atom": 30}, {"order": "spins opposed in all of the Cr–Cr pairs at 5.22 Å and all at 9.30 Å", "energy_meV_per_magnetic_atom": 64}]}, "ground_state": {"method": "r²SCAN+U+rVV10", "program": "dft", "energy_above_hull_meV_per_atom": 0}, "notes_on_the_results": {"notes": ["By their coarse meshes of k-points, the list's energies can be several meV off.", "The magnetic order is undecided, since the lowest states are too close to rank with confidence. One of them has opposed spins and no net moment, and the values are for another. The pairs that Cl bridges at over 140° are Cr–Cl–Cr at 5.22 Å (180°).", "This is the lowest state found from nine collinear starts. The list's distances and energies, per Cr, are from rougher runs with fewer k-points, on the structure relaxed from parallel spins. With the full k-points, and relaxed only where that promised a gain, the best other state lies 0.1 meV per Cr higher. The gap depends on the order: in r²SCAN+U+rVV10 and on the same k-points, another state, with opposed spins and no net moment, has a gap that is 0.05 eV wider. The list leaves out further states, from +30 up.", "The electrons with a U may settle in several states, and this is the lowest that a search found in this cell."]}}